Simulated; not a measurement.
{"formula": "AgBiP2Se6", "space_group": "R-3", "property": "point defect", "of": {"defect": "As on Se's site", "site": ["Se", "18f", 0.0113, 0.6475, 0.8716]}, "method": {"name": "r²SCAN+rVV10 supercell at one k-point, searched from several starting structures in PBEsol, corrected for its size, and set against HSE06's band edges", "program": "VASP 6.6.1, with our DFT code for the band edges and the permittivity, and pydefect 0.10.1 for the correction", "known_error": "Twenty-four acceptors' levels were 0.26 eV from measured ones on average, and mostly too deep; formation energies were 0.5 eV off for Schottky and Frenkel pairs, nearly all in halides, and a like calculation of neutral oxygen vacancies was 0.8 eV off."}, "notes": ["Only the nearest neighbours are listed, so longer bonds may be left out.", "The remaining notes are on the crystal's structure and ground state.", "r²SCAN+rVV10 puts Cu's and Ag's filled d levels too high, so such a compound's gap is typically 0.6 to 1.1 eV too narrow, and can close.", "With spin–orbit coupling a gap in r²SCAN+rVV10 is usually too narrow, so it needn't be nearer the real one than the gap without."], "caution": "Some of these results are doubtful; see the notes after them.", "structure": {"cell": {"a": 6.665, "c": 40.044}, "sites": [["Ag", "6c", 0, 0, 0.0932], ["Bi", "6c", 0, 0, 0.4125], ["P", "6c", 0, 0, 0.2223], ["P", "6c", 0, 0, 0.2789], ["Se", "18f", 0.0009, 0.3746, 0.6274], ["Se", "18f", 0.0113, 0.6475, 0.8716]], "relaxed_in": "r²SCAN+rVV10", "starting_structure": "a measured one from the Crystallography Open Database"}, "values": {"stable_charges": null, "transition_levels": null, "formation_energy_with_fermi_level_at_valence_band_top_eV": null, "formation_energy_with_fermi_level_in_mid_gap_eV": null}, "ground_state": {"method": "r²SCAN+rVV10", "program": "our DFT code", "energy_above_hull_meV_per_atom": 0, "magnetic_order": "none"}, "notes_on_the_results": {"notes": ["Charges from +1 to −3 were calculated, in a supercell of 60 atoms whose images lie 11.5 Å apart. There, at one mean-value k-point, away from Γ, VASP relaxed 17 defect structures with PBEsol, and then, with r²SCAN+rVV10, the best at each charge that the defect held. A relaxation stops, often at its first step in the second functional, once it is predicted to gain under 4 meV more in the first or 8 meV in the second, and that gain is counted. One that runs out of steps may have up to 50 meV left. The size correction (after Kumagai and Oba) uses a static permittivity taken as 8 to 25 by axis. In our DFT code's perturbation theory with r²SCAN a polar vibration is too near zero in frequency to fix the permittivity, and that vibration is taken as real and very soft. Of two sites it is on the one that is lowest at a charge of −1, by 0.09 eV in PBEsol. Its other charges were started only there, and on another site its levels may differ.", "The band edges are HSE06's, by our DFT code, 2.0 eV apart. Aligned by the mean electrostatic potential, HSE06's valence-band top lies 0.21 eV below r²SCAN+rVV10's, and its conduction-band bottom 0.20 eV above r²SCAN+rVV10's, whose gap is 1.62 eV with the supercell's settings. These values leave out spin–orbit coupling, which narrows the ground state's gap by 0.36 eV. Unless it is said below, a deep level stays put while those edges move, so its depth changes by that edge's shift.", "The defect's levels aren't settled, since at a charge of −3 the whole cell rearranged. Started from the same rearrangement, the perfect supercell gains nothing that matters in PBEsol, so the rearrangement is the defect's own, and reaches too far for this cell.", "The study goes on without counting those runs of the defect, so none of the numbers below is settled. That leaves no calculated state at a charge of −3, though one there may be stable. It may lie far lower, so any formation energy below may be far too high, and any charge beyond those that were calculated is a guess. As the Fermi level rises through the gap, the defect's charge goes from 0 to −1, then −2. (0/−1) lies 0.74 eV above the valence-band top and 1.31 eV below the conduction-band bottom: its hole traps itself on and around one Ag (one with 1 As and 5 Se neighbours). That comes from the closed shell's own orbital, counted from the band edge, which avoids the self-interaction that spreads such a carrier. This level moves with that edge, so HSE06's shift is no part of its depth. In our tests a carrier that spreads this far over its neighbours came out 0.2 to 0.3 eV too deep in a cell of the usual size. (−1/−2) lies 1.68 eV above the valence-band top and 0.36 eV below the conduction-band bottom.", "At a charge of −1, it has 1 P at 2.23 Å and 1 Ag at 2.60 Å, where Se had 1 P at 2.20 Å and 1 Ag at 2.77 Å. At a charge of −2, with one unpaired electron and 72% of the atoms' spin on one P and three Se, it has 1 P at 2.23 Å and 1 Ag at 2.59 Å, where Se had 1 P at 2.20 Å and 1 Ag at 2.77 Å. At a charge of 0 the defect has the trapped hole. 30% of its orbital is on one Ag, with 24% on one As and 8% on one Se nearby. The Ag's bond to As, of 2.60 Å, lengthens by 0.03 Å, and its 5 bonds to Se, of 2.82 to 3.12 Å, change by between −0.36 and +0.16 Å. The Ag moves 0.37 Å relative to those neighbours.", "Formation energy, not settled: 0.56 eV with the Fermi level in mid-gap (0.84 eV at the valence-band top and −0.83 eV at the conduction-band bottom), under the conditions of growth that favour the defect most, with chemical potentials, counted from the elements at 0 K, of 0.00 eV for As and −0.25 eV for Se, in equilibrium with elemental As, solid Ag₃P₁₁ from the Materials Project, solid Bi₂Se₃ from the Materials Project and solid AgBiSe₂ from the Materials Project. Where the energy is below zero, the defect would form until it had moved the Fermi level.", "At a charge of 0 the defect can capture an electron from the conduction-band bottom, which frees 1.31 eV. Its luminescence isn't settled, since its levels aren't, so these numbers are only for information. The atoms then move, by 6.4 amu^½ Å in mass-weighted distance, and give 0.27 eV to phonons, so the emission peaks at 1.04 eV. Of that relaxation, 0.10 eV is the correction for the cell's size, mostly for the ions' polarisation beyond it. The motion and its forces are only those within the cell. By the forces that set off that motion, the phonons' mean energy is 27 meV, and so the Huang–Rhys factor is 9.9. That makes the band 0.20 eV wide at half its height in the cold, and 0.29 eV at 300 K. The two states' parabolas cross 1.0 eV up, which is the classical barrier to capture without light. Any error in HSE06's gap passes into these energies.", "At a charge of −3 at least one starting structure didn't settle, or rearranged the whole cell, and is left out.", "These further numbers aren't settled. A state at a charge of −3 isn't counted, since the whole cell rearranged. If it is counted, then by r²SCAN+rVV10's own states, at +1, 0, −1, −2 and −3, without the trapped one, (−1/−3) lies 0.69 eV below the conduction-band bottom.", "The remaining notes are on the crystal's structure and ground state.", "The ground state's band edges weren't searched for again with spin–orbit coupling, so its gap with that may be too wide."]}, "run_times": {"this_property": ["Our DFT code, r²SCAN single point (20 atoms, 25 k-points): 11 s on 4 vCPUs (AMD EPYC).", "Our DFT code, r²SCAN single point (20 atoms, 98 k-points): 10 s on 16 vCPUs (AMD EPYC).", "Our DFT code, r²SCAN single point with band energies, 3 runs (20 atoms, 25 k-points): from 8 s (bands at 19 k-points) to 10 s (bands at 41 k-points) on 16 vCPUs (AMD EPYC), summing to 27 s.", "Our DFT code, r²SCAN single point with band energies (20 atoms, 49 k-points, bands at 4 k-points): 20 s on 4 vCPUs (AMD EPYC).", "Our DFT code, HSE06 single point with band energies (20 atoms, 25 k-points, bands at 3 k-points): 3.7 min on 16 vCPUs (AMD EPYC).", "Our DFT code, r²SCAN DFPT Γ-point phonons, permittivity and Born charges with their ground state (20 atoms, 32 k-points, further k-points of its own for the field's response): 3.4 min on 16 vCPUs (AMD EPYC).", "pydefect, finite-size charge corrections, 43 runs: 2 to 3 s each on 4 vCPUs (Intel Xeon), summing to 96 s.", "Its runs, timed or not, include those on the perfect crystal, and any on an element, but not those behind its hull of competing phases."]}}